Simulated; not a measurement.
{"formula": "ScZr2Cu3", "space_group": "P4/mmm", "property": "orbital make-up of the electronic states", "method": {"name": "r²SCAN, with Löwdin's projections of the states", "program": "our DFT code", "known_error": "In our tests on 61 crystals, our DFT code and VASP agreed within 0.05 eV on a centre and 1 point on a share nine times in ten, but another choice of orbitals often changes a share by 10 to 60% of itself, and typically moves a centre by 0.1 eV, or by 0.3 for an early metal's d and 0.7 for a metal's p."}, "notes": ["Our DFT code projects the states on free atoms' orbitals, made orthogonal by Löwdin's method, and our own script averages over energy, so counts and shares are approximate.", "A shell's centre is the mean energy of the middle 80% of its filled states, over all its element's atoms, and its marks are the means around their 10% and 90% points. Its count includes its share of the bonds, so a formally empty shell has one too.", "Energies are from the Fermi level, and states are counted down to −12 eV, or −17 for Sc 3d and Zr 4d. A shell may have gaps between its marks, so its centre is a mean and needn't be a level. Weight in a distant band can pull a mark far out, and the centre too.", "Densities of states are of both spins, and are converged to about 5%, except beside narrow peaks and in dips. Those at the Fermi level are averaged over about 0.1 eV, so beside a steep edge they take in its tail.", "The rest of the states lies in shells that aren't named, such as most elements' outer s, or in no orbital, as between the atoms. Most metals' empty p shells aren't projected on, so their neighbours' counts and shares take in part of that weight.", "The d shell of Sc is wide enough to take in part of the neighbours' states, so its weight in the filled states and at the Fermi level can be too high.", "The remaining notes are on the crystal's structure and ground state.", "r²SCAN can give a metal moments that are too large, or that the real one lacks, and can choose the wrong order."], "caution": "The crystal's structure or ground state is in some doubt; see the notes after the results.", "structure": {"cell": {"a": 3.254, "c": 9.753}, "sites": [["Sc", "1a", 0, 0, 0], ["Zr", "2g", 0, 0, 0.333], ["Cu", "1d", 0.5, 0.5, 0.5], ["Cu", "2h", 0.5, 0.5, 0.1648]], "relaxed_in": "r²SCAN", "starting_structure": "a calculated one from the Alexandria database"}, "values": {"filled_shells": {"Sc 3d": {"electrons_per_atom": 1.9, "centre_eV": -1.93, "lower_mark_eV": -4.2, "upper_mark_eV": -0.2}, "Zr 4d": {"electrons_per_atom": 3.3, "centre_eV": -2.0, "lower_mark_eV": -4.4, "upper_mark_eV": -0.3}, "Cu 3d": {"electrons_per_atom": 9.7, "centre_eV": -3.37, "lower_mark_eV": -4.0, "upper_mark_eV": -2.6}}, "states_at_the_fermi_level_per_eV_per_atom": 0.62, "mean_states_per_eV_per_atom_in_ranges_from_the_fermi_level": {"−1.5 to 0 eV": 0.73, "−0.3 to 0 eV": 0.66, "0 to 0.3 eV": 0.67, "0 to 1.5 eV": 0.8}, "shares_at_the_fermi_level_percent": {"Zr 4d": 47, "Sc 3d": 21, "Cu 3d": 9, "the rest": 23}, "states_at_the_fermi_level_per_eV_per_atom_of_its_element": {"Sc 3d": 0.79, "Zr 4d": 0.88, "Cu 3d": 0.12}}, "ground_state": {"method": "r²SCAN", "program": "our DFT code", "energy_above_hull_meV_per_atom": 37, "magnetic_order": "antiferromagnetic", "kind_of_order_is_decided_in_this_method": false}, "notes_on_the_results": {"notes": ["Within 1.5 eV of the Fermi level the density of states, per eV and atom and averaged over about 0.1 eV, is highest (1.40) at +0.45 eV. It stays above half of that from +0.18 to +0.68 eV. Within 1.5 eV of the Fermi level it is lowest (0.44) at +1.05 eV.", "The remaining notes are on the crystal's structure and ground state.", "The magnetic order is undecided, since the lowest states are too close to rank with confidence."]}, "run_times": {"this_property": ["Our DFT code, r²SCAN single point with density of states (12 atoms, 363 k-points, 1,600-point k-mesh for the density of states, spin-polarised): 40 s on 16 vCPUs (AMD EPYC)."]}}